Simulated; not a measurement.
{"formula": "ZrTiIr2", "space_group": "P4/mmm", "property": "optical response and colour of a metal", "method": {"name": "r²SCAN", "program": "dft", "known_error": "In our tests on 21 metals, its reflectance near 633 nm missed the measured one by 4 percentage points in the median, but by 19 to 28 in copper, TiN and AuAl₂, and in an earlier test by 38 in VN."}, "notes": ["The spectrum is that of independent particles, without local fields or spin–orbit coupling. The free electrons' damping isn't calculated, but taken as 0.1 eV. The transitions between bands are smeared by 0.1 eV, and their lifetimes, which would smooth peaks and dips, are left out.", "A reflectance is a flat surface's at normal incidence, and the colour is that of its mirror reflection in daylight. They and ε are means over polarisations. The film is free-standing and has that mean ε, and the sunlight is AM1.5G. The sphere is far smaller than the wavelength, and a value for a range is a mean over photon energy.", "These are the figures of the magnetic order that is given, and can change much with that order. The plasma energy and colour can be far off if the moments are false.", "The lowest plasmon is taken as the first energy at which ε₁ rises through zero with an ε₂ under 2, or under 5 if that zero is sharp. The strongest peak of energy loss can lie far higher. Over 8 eV ε₁ often grazes zero, so the plasmon can be many eV wide, and another zero could have counted. Its energy hasn't been tested against measurement."], "caution": "The crystal's structure or ground state is in some doubt; see the notes after the results.", "values": {"unscreened_plasma_energy_of_free_electrons_eV": 5.01, "polarisation_of_plasmon_and_onset": "none, as they are those of the mean ε", "lowest_plasmon_eV": 13.01, "interband_onset_eV": null, "reflectance_percent": {"450 nm": 54, "550 nm": 57, "633 nm": 56, "650 nm": 55}, "permittivity_at_633_nm": {"ε1": 13, "ε2": 29}, "interband_ε2": {"0.5 eV": 16, "0.75 eV": 20, "1 eV": 21, "1.25 eV": 24, "1.5 eV": 27, "2 eV": 29, "3 eV": 20, "5 eV": 16}, "colour_CIELAB": {"L*": 80, "a*": -2, "b*": 3, "C*": 3}, "sunlight_absorbed_by_an_opaque_piece_percent": 43, "daylight_through_a_10_nm_film_percent": 14, "width_of_hyperbolic_range_eV": 0.0, "absorption_of_a_small_sphere_in_water_um2_per_um3": {"400 to 700 nm": 9.6, "700 to 1350 nm": 4.0}, "mean_interband_ε2_from_800_to_2500_nm": 22}, "structure": {"cell": {"a": 3.006, "c": 7.167}, "sites": [["Zr", "1a", 0, 0, 0], ["Ti", "1b", 0, 0, 0.5], ["Ir", "2h", 0.5, 0.5, 0.2821]], "relaxed_in": "r²SCAN", "starting_structure": "a calculated one from the Alexandria database"}, "ground_state": {"method": "r²SCAN", "program": "dft", "energy_above_hull_meV_per_atom": 50, "magnetic_order": "ferromagnetic", "kind_of_order_is_decided_in_this_method": false}, "notes_on_the_results": {"notes": ["The free electrons' plasma energy is 5.01 eV (5.0 across c and 5.1 along c). The mean ε₁ first rises through zero at 0.87 eV, but with an ε₂ of 22 that is too damped to count as a plasmon. The lowest zero that is sharp, or has little loss, is the plasmon at 13.01 eV.", "Up to 8 eV, the mean ε₂ of the transitions between bands has local peaks of 31 at 2.2 eV and 20 at 4.0 eV. It is already over 1 at 0.3 eV, the lowest energy that is looked at, so no onset is given. A clear window, in which it stays under 1 just above the plasmon, is looked for only where the plasmon lies under 5 eV.", "At 633 nm, depending on the polarisation, it reflects 56% across c and 54% along c, a contrast of 3 points by the unrounded values.", "The absorption of a small sphere of it in water has no strong, clear peak between 0.5 and 5 eV, but rises to 33 μm² per μm³ by 5 eV. The sphere's plasmon needs ε₁ near −3.5 and a small ε₂.", "From 2.44 eV to 3.65 eV, ε₁ is negative for one polarisation and positive for another, and that is the widest of several such stretches. But to count as hyperbolic it has to be larger in size than ε₂ in both, and no such range is 0.05 eV wide. Within that stretch it comes nearest at 3.32 eV, where ε is −3.0 + 19i across c and 9.6 + 16i along c.", "The remaining notes are on the crystal's structure and ground state.", "The crystal lies 50 meV per atom above another structure of this formula, one built by analogy with a form of HfZrIr₂, in space group Cmcm.", "The magnetic order is undecided, since the lowest states are too close to rank with confidence. DFT often gives a metal weak moments that the real one lacks, so this one's may not be real."]}, "run_times": {"this_property": ["r²SCAN single point with independent-particle optics (4 atoms, 3,468 k-points, 1,734-point k-mesh for the optics, 71 bands, k·p interpolation between the k-points, spin-polarised): 3.6 min on 4 vCPUs (Intel Xeon)."]}}